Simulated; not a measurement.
{"formula": "Y3Mg3RhPt2", "space_group": "P-62m", "property": "electric field gradients and quadrupole couplings", "method": {"name": "r²SCAN", "program": "our DFT code", "known_error": "These runs use's own PAW data, which differ from the ground state's."}, "notes": ["The gradients are for atoms at rest. Vzz is the tensor's principal value of largest size. A coupling is the size of eQVzz/h, for the isotope's tabulated quadrupole moment Q (Stone, IAEA, INDC(NDS)-0833, 2021).", "Spin–orbit coupling is left out, which can move the gradients at and beside Pt. In our tests it moved some heavy elements' by next to nothing, and Bi's in Bi₂Se₃ by over half.", "We haven't compared a gradient at Pt with measurement, so the known error doesn't cover it."], "caution": "Some of these results are doubtful; see the notes after them.", "structure": {"cell": {"a": 7.361, "c": 4.039}, "sites": [["Y", "3f", 0.4078, 0, 0], ["Mg", "3g", 0.7573, 0, 0.5], ["Rh", "1a", 0, 0, 0], ["Pt", "2d", "1/3", "2/3", 0.5]], "relaxed_in": "r²SCAN", "starting_structure": "a calculated one from the Open Quantum Materials Database"}, "values": {"sites": {"Y": {"Vzz_1e21_V_per_m2": 2.63, "asymmetry": 0.01}, "Mg": {"Vzz_1e21_V_per_m2": -0.68, "asymmetry": 0.81, "isotope": "25Mg", "quadrupole_coupling_size_MHz": 3.27, "highest_NQR_line_MHz": 0.892}, "Rh": {"Vzz_1e21_V_per_m2": 1.92, "asymmetry": 0.0}, "Pt": {"Vzz_1e21_V_per_m2": 16.1, "asymmetry": 0.0, "Vzz_axis": "along c"}}}, "ground_state": {"method": "r²SCAN", "program": "our DFT code", "energy_above_hull_meV_per_atom": 10, "magnetic_order": "none"}, "repeats": [{"of": "a calculation of field gradients", "report": ["Electric field gradients at Pt, by VASP in r²SCAN, for the crystal at rest. Vzz is the tensor's principal value of largest size, in 10²¹ V/m², and η its asymmetry. Every atom is held where it was in our DFT code's calculation of the field gradients.", "Pt: Vzz = +17.4 along c and η = 0.", "Vzz at other sites: Y +2.65, Mg −0.71 (with η = 0.84, so of unsure sign), Rh +2.01.", "Spin–orbit coupling is left out, which can move the gradients at and beside Pt.", "The number of sites follows from the structure, which the repeat holds, so it isn't checked.", "In our repeats of about 150 crystals, VASP's gradients of over 10²¹ V/m² at Os to Hg differed in size from those of our DFT code by a median 19%, and were the larger four times in five."]}], "notes_on_the_results": {"notes": ["By Löwdin's projections in our DFT code, Pt's d orbitals hold 9.18 electrons, and dxy + dx²−y² − (dxz + dyz)/2 − dz² is +0.04, with z along the axis of Vzz. These counts move charge from anions to cations, so they compare only between sites with like neighbours, and to about 0.03 electron. A positive imbalance makes Vzz more positive, but uneven p orbitals, which aren't counted, often outweigh it.", "The gradient at Pt is what is left of large parts that cancel.", "At Y, Mg and Rh, a coarser mesh of k-points may change the gradient by up to a quarter, or by 0.04 × 10²¹ V/m² where it is small.", "Where the asymmetry is near 1, Vzz's sign and axis say little."]}, "run_times": {"this_property": ["Our DFT code, r²SCAN single point with electric field gradients (9 atoms, 2,420 k-points): 2.2 min on 4 vCPUs (Intel Xeon).", "Our DFT code, r²SCAN single point with electric field gradients on a coarser k-mesh as a check (9 atoms, 1,296 k-points): 29 s on 4 vCPUs (AMD EPYC).", "Our DFT code, r²SCAN single point (9 atoms, 588 k-points): 20 s on 4 vCPUs (AMD EPYC).", "Together these used 12 vCPU-minutes."]}}